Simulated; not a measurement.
{"formula": "ZrTiSe", "space_group": "P4/nmm", "property": "Bader charges", "method": {"name": "r²SCAN, with Bader's analysis of the density", "program": "our DFT code", "known_error": "In our tests on over 100 crystals, our DFT code's and VASP's mean charges of an element differed by 0.01 e in the median, and by about 0.3 e at most, in perchlorates, where our DFT code's match a calculation with all the electrons."}, "notes": ["A Bader charge is not an oxidation state: in a salt it's usually smaller, and in an alloy it also counts how the atoms share the space.", "Our own script averages the atoms' charges, and gives any maximum of the density on a bond between two like atoms of a non-metal or metalloid to those atoms.", "Electrons between the atoms, as in an electride, count as an atom's unless the density has a maximum there."], "structure": {"origin_choice": 2, "cell": {"a": 3.658, "c": 8.93}, "sites": [["Zr", "2c", 0.25, 0.25, 0.233], ["Ti", "2c", 0.25, 0.25, 0.5581], ["Se", "2c", 0.25, 0.25, 0.8656]], "relaxed_in": "r²SCAN", "starting_structure": "a calculated one from the Alexandria database"}, "values": {"mean_charges_e": {"Zr": 0.89, "Ti": 0.4, "Se": -1.29}, "mean_basin_volumes_Å3": {"Zr": 18.5, "Ti": 16.0, "Se": 25.3}}, "ground_state": {"method": "r²SCAN", "program": "our DFT code", "energy_above_hull_meV_per_atom": 67, "magnetic_order": "none"}, "run_times": {"this_property": ["Our DFT code, r²SCAN single point with Bader charges (6 atoms, 726 k-points): 45 s on 4 vCPUs (Intel Xeon)."]}}